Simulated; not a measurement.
{"formula": "SnO2", "space_group": "P4_2/mnm", "property": "Raman spectrum", "method": {"name": "harmonic modes at Γ, from force constants, Born charges and Raman tensors by perturbation theory in r²SCAN, with Placzek's formula for a powder's areas at 532 nm and 300 K, off resonance", "program": "The DFT code, with our own scripts for the modes, their symmetries and their areas", "known_error": "In our tests on 40 insulators, half of 110 measured Raman lines were met within 1.4%, and nine in ten within 7%; the line of largest area was the one that is measured strongest in 8 of 10 crystals (whose spectra we took from memory), and no efficiency was set against a measured one."}, "notes": ["Strongest means of largest area. Widths aren't calculated, and a narrow line may stand taller.", "The values leave out spin–orbit coupling.", "The remaining notes are on the crystal's structure and ground state.", "The gap of an oxide of Zn, Cd, In or tetravalent Sn in r²SCAN is often half the real one."], "caution": "Some of these results are doubtful; see the notes after them.", "values": {"lines_allowed_by_symmetry": 4, "strongest_line_cm-1": 625, "strongest_line_percent_of_area": 74, "strongest_line_efficiency_1e-9_per_cm_per_sr": 46, "total_efficiency_1e-9_per_cm_per_sr": 63, "lines": [{"frequency_cm-1": 120, "symmetry": "B1g", "area_percent_of_strongest": "<1", "kinetic_energy_and_motion": "O 100%"}, {"frequency_cm-1": 466, "symmetry": "Eg", "area_percent_of_strongest": 16, "kinetic_energy_and_motion": "O 100%; stretches Sn–O"}, {"frequency_cm-1": 625, "symmetry": "A1g", "area_percent_of_strongest": 100, "kinetic_energy_and_motion": "O 100%; stretches Sn–O"}, {"frequency_cm-1": 764, "symmetry": "B2g", "area_percent_of_strongest": 20, "kinetic_energy_and_motion": "O 100%; stretches Sn–O"}], "optical_modes_by_where_symmetry_allows_them": {"Raman": "A1g + B1g + B2g + Eg", "infrared": "A2u + 3Eu", "neither Raman nor infrared": "A2g + 2B1u"}, "mean_electronic_permittivity": 4.12}, "measured": ["The measured highest zone-centre phonon that isn't an LO mode is 781 cm⁻¹ (quoted by Casali et al., Journal of Physics: Condensed Matter, 2013).", "A measured frequency includes anharmonicity, which a harmonic one leaves out, and a mode that the measurement doesn't see can lie higher.", "Measured: electronic permittivity 4 (rutile).", "Measured: electronic permittivity 4 (rutile, directional average).", "Measured: electronic permittivity 3.9 (rutile)."], "structure": {"cell": {"a": 4.76, "c": 3.201}, "sites": [["Sn", "2a", 0, 0, 0], ["O", "4f", 0.3059, 0.3059, 0]], "relaxed_in": "r²SCAN", "starting_structure": "a measured one from the Crystallography Open Database"}, "ground_state": {"method": "r²SCAN", "program": "dft", "energy_above_hull_meV_per_atom": 0, "magnetic_order": "none"}, "notes_on_the_results": {"notes": ["With a least direct gap of only 1.77 eV in r²SCAN, the Raman strengths are rough, and in our test a gap of 1.2 eV gave ZnO the wrong strongest line. They grow fast as a gap narrows, so any error in the gap shows in them, and a laser of 2.33 eV that is near the real gap, or above it, gives other strengths, by resonance.", "A separate calculation of its harmonic spectrum, by frozen waves, found no imaginary mode at its own wavevectors."]}, "run_times": {"this_property": ["r²SCAN DFPT Γ-point phonons, permittivity and Born charges with their ground state (6 atoms, 192 k-points, 768-point k-mesh for the field's response in a reduced basis): 4.8 min on 4 vCPUs (Intel Xeon).", "r²SCAN DFPT Raman tensors and χ⁽²⁾ with their ground state (6 atoms, 175 k-points, 768-point k-mesh for the field's response in a reduced basis): 88 s on 16 vCPUs (AMD EPYC).", "Together these used 43 vCPU-minutes."]}}